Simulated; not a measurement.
{"step": "Zn(C2H5)2* → Zn(C2H5)* + C2H5*", "covered_by": "O*, 10 in the cell, or 9.8 a nm²", "face": "Ru(0001)", "about": "Part of a network of reactions for the thermal atomic layer deposition of Ru on itself. The slab was cut from the crystal at rev-vdW-DF2's lattice (a = 2.711, c = 4.276 Å), and is 6.4 Å thick, with its lowest 50% of atoms held. In rev-vdW-DF2's tests of this slab with Cl, CO and an adatom, a finer k-mesh than the energies' moved an energy of adsorption by up to 0.01 eV (0.5%), a wider cell (where the site was the same) by 0.01 eV (0.6%), and more held layers by 0.07 eV (3.3%), where the percentages are of those energies' mean size.", "method": "Plane-wave PAW DFT in our DFT code. rev-vdW-DF2 made the structures and vibrations, from starts that learned potentials proposed, and r²SCAN+rVV10, optB88-vdW and RPBE are single points on those structures. optB88-vdW is close kin to rev-vdW-DF2, so their agreement shows little. RPBE has no dispersion, so it binds large fragments too weakly, to the slab and to each other. A star marks what is adsorbed. Energies are electronic, with no zero-point energy unless they say so. PET-MAD ran with D3 dispersion. The slab is Ru64, with its lowest 32 atoms held, in a cell of 1.02 nm² by 25 Å, with a dipole correction. Its k-mesh is 2×2 shifted for structures and 3×3 shifted for energies, which are extrapolated from a Gaussian smearing of 0.2 eV. Each energy had a search for lower electronic states. rev-vdW-DF2's also tested for a magnet, and the other methods have spin only where it found one. In a bond or a structure the slab's atoms are marked (s) and the layer's (l), and z is from the slab's highest atom under the layer alone. Atoms count as bonded within 1.22 times the sum of their covalent radii plus 0.1 Å, and hollows of different stacking aren't told apart. Wavenumbers are with the slab held still, so by the reduced mass the stretch of a bond to one of its atoms is too low, by up to about half where that atom is much the lighter. The layer is held still too, so the stretch of a heavy atom's bond to one of its light atoms can be several times too low. The layer's copies are spectators, and whatever the equation names is added to them. Every structure has that same count, which stay whole on the slab but are arranged anew, and its energy is taken against the layer alone, as its own search arranged it, which needn't be the lowest way. What is added can squeeze the spectators into the rest of a small cell, which can cost more than on a wide face at this coverage. Only a metal atom that is added, bare or in a complex, may bond to spectators, and not if one of its ligands is their like. Any other bond to one counts as another species, and so as another step. Whether such a layer would form, or last at a process's temperature, isn't tested here. Each reactant and product is at its lowest found, in a cell of its own with the whole layer. But Zn(C2H5)2* was sought by landing the free molecule, so a lower form may lie behind a barrier. A path may pass through such a form, and the values still count from the given one.", "the_layer_alone_in_rev-vdW-DF2": {"copies_by_their_bonds": {"O to 3 Ru": 10}}, "search": "The learned potential PET-MAD began 18 scans and 40 guesses with the bonds half made, tried tops in 112 further arrangements of the spectators, and refined the lowest. DFT tried 3 of its lowest paths, and a lower one may exist. Moves between sites, of the spectators too, are taken to be faster than the step.", "known_errors": ["Against 15 barriers of small molecules on Ru, Rh, Ir and NiAl, derived from measurements (three are those of functionals that match molecular beams, one of them RPBE), the mean absolute error was 0.41 eV (46% of the mean size) in rev-vdW-DF2, 0.50 (55%) in r²SCAN+rVV10, 0.35 (39%) in optB88-vdW and 0.16 (18%) in RPBE. On average rev-vdW-DF2 put the 7 from the gas 0.56 eV (77%) too low, the 5 splittings on the surface 0.29 eV (31%) too low and the 3 recombinations 0.28 eV (22%) too high. In rev-vdW-DF2, 29 differences between them of over 0.2 eV (0.87 on average) were 58% off, and 86% had the right sign. So rev-vdW-DF2 missed our pass mark (0.2 eV and 25%, with differences under 50% off and 85% right in sign). RPBE met it. Trends between faces are barely tested. No measured case had a halogen, a precursor or a large ligand, or was on Mo or a silicide.", "In all 26 whole reactions that were checked against tabulated enthalpies (of metal halides, carbonyls and RuO₄), all four methods put the way from the gaseous precursor to the film too far uphill, by a mean 1.6 to 1.9 eV a molecule (47% to 57% of the mean size). Their spread doesn't show this error, and how it's shared among the steps is unknown.", "That check is of clean faces. Among spectators only two values were checked, water's binding among O on Ru and CO's barrier to burning among O on Rh (with 0.44 of a layer, against the measured 0.5), and the mean absolute error was 0.18 eV (20% of the mean size) in rev-vdW-DF2, 0.33 (37%) in r²SCAN+rVV10, 0.18 (21%) in optB88-vdW and 0.27 (30%) in RPBE. These are too few for a pass.", "A lower arrangement may exist. A fragment that is no step's reactant has seldom had such a start.", "Of 161 random states and tops on covered faces, a search twice as long from another seed found one lower by over 0.1 eV for 29 (18%), by 1.12 eV at most, and only a higher one for 25. It found one for 1 of the 2 that had none.", "In 14 random cases with no spin in the narrower cells, VASP's r²SCAN+rVV10 gave the saddles' heights over their two ends within 0.008 eV of this program's on average (1.0% of their mean size), and 0.04 eV at worst."], "outcome": "The top is a saddle that was converged on DFT's forces, with a negative curvature along its mode. DFT relaxations from its two sides gave the structures before and after it. Those could stop at 0.05 eV/Å, so either may be a shelf and no true minimum.", "top_above_the_reactants_eV": {"covered": {"rev-vdW-DF2": 0.03, "r²SCAN+rVV10": 0.02, "optB88-vdW": 0.05, "RPBE": 0.11, "range": "0.09 eV, of values near zero (0.03 eV without RPBE)"}}, "top_above_the_free_molecule_eV": {"covered": {"rev-vdW-DF2": -1.16, "r²SCAN+rVV10": -1.52, "optB88-vdW": -1.27, "RPBE": 0.35, "range": "1.87 eV, 174% of their mean size (0.36 eV without RPBE)", "signs": "differ, but only by RPBE's"}, "clean": {"rev-vdW-DF2": -1.21, "r²SCAN+rVV10": -1.6, "optB88-vdW": -1.26, "RPBE": 0.18}}, "rise_of_the_top_from_the_clean_face_eV": {"rev-vdW-DF2": 0.05, "r²SCAN+rVV10": 0.09, "optB88-vdW": -0.02, "RPBE": 0.17, "range": "0.19 eV, of values near zero (0.11 eV without RPBE)", "signs": "too near zero to tell"}, "rates": {"about": "By transition-state theory, at kT/h over the highest in free energy of the top and the two sides, with no tunnelling, diffusion or count of equivalent paths. Where two fragments meet, a constant is per site, and is to be multiplied by both coverages. The adsorbate's atoms vibrate harmonically on a rigid slab, with imaginary modes and those under 50 cm⁻¹ raised to that, which understates the entropy of what is loosely bound. They leave out the layer's own vibrations and the entropy of its arrangements. The products apart have no energy here, so no rise to them is counted.", "°C": [200, 300, 400], "forward": {"rev-vdW-DF2_zero_point_change_to_the_top_eV": -0.02, "rev-vdW-DF2_prefactor_over_the_top_at_300_°C_per_s": "5.7e+12", "log10_rate_constant_per_s": {"rev-vdW-DF2": [12.6, 12.6, 12.7], "r²SCAN+rVV10": [12.7, 12.7, 12.8], "optB88-vdW": [12.4, 12.5, 12.5], "RPBE": [11.7, 12.0, 12.1], "range": [1.0, 0.7, 0.7], "range_without_RPBE": [0.3, 0.2, 0.3]}}, "from_the_gas": {"about": "Of an ideal gas that is trapped at every collision, and then either leaves or takes this step, on 15 sites a nm². It assumes a free way to where the path begins, which may be a ready hole in the layer, so the real chance may be orders of magnitude lower.", "collisions_per_site_and_s_at_10_Pa": [7300.0, 6600.0, 6100.0], "log10_chance_per_collision_if_the_way_in_is_free": {"rev-vdW-DF2": [0.0, 0.0, 0.0], "r²SCAN+rVV10": [0.0, 0.0, 0.0], "optB88-vdW": [0.0, 0.0, 0.0], "RPBE": [-8.3, -7.5, -6.9], "range": [8.3, 7.5, 6.9], "range_without_RPBE": [0.0, 0.0, 0.0]}}}, "in_rev-vdW-DF2": {"apart": {"Zn(C2H5)2*": "H to 1 Ru", "C2H5*": "C to 2 Ru; H to 1 Ru"}, "along_the_path": {"before": {"eV_against_the_top_on_the_structures_mesh": -0.03, "parting_Zn1–C9_Å": 2.02, "bonded": "H to 1 Ru"}, "top": {"eV_against_the_top_on_the_structures_mesh": 0.0, "parting_Zn1–C9_Å": 2.1, "bonded": "C to 1 Ru"}, "after": {"eV_against_the_top_on_the_structures_mesh": -0.55, "parting_Zn1–C9_Å": 4.0, "bonded": "Zn to 2 Ru; C to 1 Ru; Zn to a spectator's O"}}, "at_the_top": {"bonds_to_the_slab_Å": {"C9–Ru(s)": [2.44]}, "own_bonds_Å": {"Zn1–C2": 1.95, "C2–C5": 1.53, "Zn1–C9": 2.1, "C9–C12": 1.51}, "bader_charge_e": 0.42, "bader_charges_e": {"Zn1": 0.83, "C2": -0.26, "C5": 0.04, "C9": -0.39, "C12": 0.04}, "work_function_eV": {"the_layer_alone": 6.38, "with_it": 5.28}, "wavenumbers_cm-1": "250i 23 46 60 73 83 89 105 142 191 198 231 254 274 507 589 630 775 844 913 931 993 1009 1028 1135 1136 1211 1299 1354 1368 1404 1426 1439 1442 1446 2816 2913 2935 2944 2964 2985 2986 3005 3014 3029", "to_the_nearest_spectators_Å": ["Zn1–O(l) 2.37", "H13–O(l) 2.47", "H15–O(l) 2.62"], "structure_Å": "Zn1 0.00 0.00 3.22; C2 -0.89 -1.25 4.43; H3 -1.73 -0.70 4.88; H4 -0.18 -1.49 5.24; C5 -1.37 -2.51 3.71; H6 -1.88 -3.19 4.40; H7 -0.54 -3.06 3.25; H8 -2.09 -2.27 2.91; C9 1.12 1.53 2.32; H10 0.19 2.07 2.14; H11 1.39 0.61 1.74; C12 2.20 2.18 3.17; H13 2.40 3.21 2.85; H14 1.89 2.23 4.22; H15 3.13 1.61 3.12; Ru(s) 1.32 1.61 -0.11; O(l) -1.25 -0.03 1.21; O(l) 1.36 4.65 1.14; O(l) 3.94 0.09 1.14"}}, "notes": ["The clean face's top is no saddle.", "The two faces' tops are bound in unlike ways, so their difference includes a change of path.", "In RPBE the reactant lies above the free molecule at this structure, so barriers and rates from that state mean little there."], "doubts": ["The barrier to getting through the layer from the gas has no estimate here, and may be what limits this step.", "Some of these results are doubtful; see the notes after them."], "notes_on_the_results": {"doubts": ["On PET-MAD 18 of 56 starts of Zn(C2H5)2* broke up, so it may split where it reaches the slab, as most of those starts put it in a ready hole in the layer. Its state is only the lowest that stayed whole."]}, "run_times": ["a search for a fragment's layers with the learned potential PET-MAD (82 atoms): 707 s on 16 vCPUs (AMD EPYC).", "anneals by molecular dynamics, and relaxations with a learned potential, and not DFT (74 atoms): 107 s on one shared H100.", "relaxations with a learned potential, and not DFT (74 atoms): 1 s on one shared H100.", "rev-vdW-DF2 relaxation of a slab in our DFT code, 4 runs (74 atoms): 36 to 42 s each on 16 vCPUs (AMD EPYC).", "rev-vdW-DF2 single point on a slab in our DFT code, with a search for lower electronic states, 4 runs (74 to 89 atoms): 19 to 745 s each on 16 vCPUs (AMD EPYC, Intel Xeon).", "a search for a fragment's poses with the learned potential PET-MAD (79 atoms): 1,328 s on 16 vCPUs (AMD EPYC).", "a search for a step's saddles with the learned potential PET-MAD, 2 runs (79 to 89 atoms): 1,539 to 1,948 s each on 16 vCPUs (Intel Xeon).", "a search for a fragment's poses among spectators with the learned potential PET-MAD (89 atoms): 1,041 s on 16 vCPUs (Intel Xeon).", "rev-vdW-DF2 search for a saddle and its ends in our DFT code, with the learned potential PET-MAD choosing the steps (89 atoms): 2,431 s on 16 vCPUs (Intel Xeon).", "r²SCAN+rVV10 single point on a slab in our DFT code, with a search for lower electronic states, 2 runs (74 to 89 atoms): 116 to 453 s each on 16 vCPUs (AMD EPYC, Intel Xeon).", "optB88-vdW single point on a slab in our DFT code, with a search for lower electronic states, 2 runs (74 to 89 atoms): 38 to 80 s each on 16 vCPUs (AMD EPYC, Intel Xeon).", "RPBE single point on a slab in our DFT code, with a search for lower electronic states, 2 runs (74 to 89 atoms): 33 to 109 s each on 16 vCPUs (AMD EPYC, Intel Xeon).", "rev-vdW-DF2 force constants of an adsorbate by finite differences in our DFT code, 3 runs (89 atoms): 555 to 682 s each on 16 vCPUs (AMD EPYC, Intel Xeon)."]}